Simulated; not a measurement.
{"material": "Hf0.5Zr0.5O2 with Y on 6.25% of the cation sites and compensating vacancies on 1.56% of the O sites, as a (001) film at -3% biaxial strain", "wanted": "its permittivity, stiffness and piezoelectric constants", "series": ["Hf0.5Zr0.5O2 with 2 X on cation sites and 1 anion vacancy, in a cell of 32 formula units, as a (001) film at -3% strain: the element X changes", "Hf0.5Zr0.5O2 with 2 Y on cation sites and 1 anion vacancy, in a cell of 32 formula units, as a (001) film: the strain changes", "Fluorite oxides with 2 Y on cation sites and 1 anion vacancy, in a cell of 32 formula units, as a (001) film at -3% strain: the host changes"], "method": "Plane-wave PAW DFT in our DFT code, at 0 K, in a neutral periodic cell of 32 formula units, Hf15Zr15Y2O63, with a smooth cutoff centred at 570 eV (510 in HSE06). Structures were searched with the learned potential PET-MAD, and relaxed on the forces of r²SCAN+rVV10. The cations are in one fixed quasi-random arrangement. Vacancies and guest anions are on the lowest sites that a search of each stress-free phase found. The search for the tetragonal phase leans against forms in which Hf and Zr lose their eighth bond, so such a form can lie lower. The film is a bulk cell with no surfaces, whose plane is held at this strain from the same composition's stress-free polar phase (positive is tensile). It can stretch and shear out of that plane. The other phases are clamped to that plane, each in the lowest of the orientations that fit it best. One that wasn't found may last in an orientation that fits less well. Values in r²SCAN, PBEsol and LDA are each relaxed again in that functional, on its own lattice. Gaps are between the last filled and the first empty level on four k-points that include Γ, after a search for lower electronic states, and HSE06's are on the r²SCAN+rVV10 structures. Optical permittivities and Born charges are by perturbation theory, on k-points that our DFT code refines. The ions' harmonic response, the stiffness and the Berry phases are by finite differences on the k-point (¼, ¼, ¼).", "definitions": "Permittivities are relative and at fixed strain, stiffnesses are at fixed field, and piezoelectric constants are the proper ones. All are those of one domain, with no part from moving walls, hopping defects or a change of phase. Axes 1, 2 and 3 are x, y and z, which lie along or near each cell's a, b and c. In the polar phase a is the long axis, and c points along the polarisation as counted from the fluorite structure. The tetragonal phase has a cell like the fluorite's, and its fourfold axis is that of its largest shift, which is usually a. d33f is along the normal of the film, with the plane across it clamped. A mean is a third of the trace. Stiffnesses are the slopes of the stress in the strained state, and C13 is that of σ3. The effective polar frequency is that at which one vibration with all the Born charges' strength would give the ions' part of the permittivity. The shifts are means along axis 3, for a field or a strain along it, and linearity is tested only there. Coordinations are Hoppe's effective ones.", "known_errors": ["Mean errors of r²SCAN+rVV10 against measurements at room temperature, with marks that were set beforehand: monoclinic and polar fluorites' static permittivity, 17% on 4 values (mark 25%); bulk yttria-stabilised zirconia's static permittivity, 21% on 4 values (mark 20%) and 44% on 1 change with doping, which misses; doped tetragonal and cubic films' static permittivity, 41% on 6 values (mark 25%), which misses; yttria-stabilised zirconia's optical permittivity, 9% on 1 value (mark 10%).", "For HfO2 and its alloys alone, the sizes were off by these amounts: static permittivity −31 to +145% (8 values).", "For ZrO2 and its alloys alone, the sizes were off by these amounts: static permittivity −11 to +27% (6 values); optical permittivity +9% (1 value).", "Laboratories differ by up to about half on these permittivities. Stiffnesses, piezoelectric constants, strained films and uncompensated vacancies weren't checked against measurements.", "Against denser k-meshes, in one or two doped cells, the semilocal permittivities, stiffnesses and e33 moved by 0.2% at most, and the shears' e by under 2%, but the one k-point splits tetragonal HfO2's two equal principal values by up to 6%.", "In 16 polar cells VASP, along our DFT code's patterns of shifts, differed on average by 2.9% in the ions' part of ε33, 3.7% in e33 and 0.6% in C33.", "In 3 doped hafnias, the standard deviation between two or three quasi-random arrangements was 0 to 2% in the monoclinic phase's mean static permittivity, 1 to 5% in the polar one's, 18 to 39% in the tetragonal one's and 7 to 43% in e33.", "In 5 doped zirconias, the standard deviation between two or three quasi-random arrangements was 0 to 1% in the monoclinic phase's mean static permittivity, 1 to 10% in the polar one's, 2 to 7% in the tetragonal one's and 3 to 32% in e33."], "doubts": ["Some of these results are doubtful; see the notes after them."], "phases": {"polar orthorhombic (Pca2₁)": {"mean_static_permittivity": {"r²SCAN+rVV10": 21.3, "r²SCAN": 21.6, "PBEsol": 22.5, "LDA": 21.8}, "static_permittivity_normal_to_the_film": {"r²SCAN+rVV10": 24.5, "r²SCAN": 24.7, "PBEsol": 25.3, "LDA": 24.9}, "static_permittivity_11_22_33": {"r²SCAN+rVV10": [18.1, 21.2, 24.5], "r²SCAN": [18.5, 21.7, 24.7], "PBEsol": [19.1, 22.9, 25.3], "LDA": [18.3, 22.1, 24.9]}, "mean_optical_permittivity": {"r²SCAN+rVV10": 4.84, "r²SCAN": 4.82, "PBEsol": 5.27, "LDA": 5.27}, "e33_C_per_m2": {"r²SCAN+rVV10": -0.63, "r²SCAN": -0.38, "PBEsol": -0.51, "LDA": -0.79}, "e31_C_per_m2": {"r²SCAN+rVV10": -0.34, "r²SCAN": -0.4, "PBEsol": -0.25, "LDA": -0.05}, "e32_C_per_m2": {"r²SCAN+rVV10": -1.91, "r²SCAN": -1.78, "PBEsol": -1.77, "LDA": -1.88}, "e15_C_per_m2": {"r²SCAN+rVV10": 0.09, "r²SCAN": 0.07, "PBEsol": 0.1, "LDA": 0.16}, "e24_C_per_m2": {"r²SCAN+rVV10": 0.85, "r²SCAN": 0.85, "PBEsol": 0.91, "LDA": 0.95}, "d33f_pm_per_V": {"r²SCAN+rVV10": -1.55, "r²SCAN": -0.95, "PBEsol": -1.29, "LDA": -1.89}, "C11_C22_C33_GPa": {"r²SCAN+rVV10": [459, 387, 426], "r²SCAN": [450, 392, 428], "PBEsol": [440, 375, 414], "LDA": [464, 391, 434]}, "C23_C13_C12_GPa": {"r²SCAN+rVV10": [156, 152, 219], "r²SCAN": [157, 146, 213], "PBEsol": [155, 150, 213], "LDA": [163, 166, 232]}, "C44_C55_C66_GPa": {"r²SCAN+rVV10": [91, 96, 142], "r²SCAN": [90, 92, 139], "PBEsol": [84, 89, 134], "LDA": [87, 94, 141]}, "gap_eV": {"r²SCAN+rVV10": 3.79, "r²SCAN": 3.87, "PBEsol": 3.38, "LDA": 3.33, "HSE06": 4.9}, "lattice_constants_A": {"r²SCAN+rVV10": [5.104, 4.903, 5.199], "r²SCAN": [5.12, 4.915, 5.211], "PBEsol": [5.096, 4.898, 5.194], "LDA": [5.051, 4.862, 5.157]}, "what_explains_them_in_r²SCAN+rVV10": {"angles_deg": [89.6, 90.0, 90.0], "volume_per_cation_site_A3": 32.53, "density_g_per_cm3": 8.345, "by_element": {"Y": {"coordination": 6.3, "bond_A": 2.232, "bader_charge_e": 2.23, "mean_born_charge_e": 4.02, "shift_against_O_pm_per_MV_per_cm": 1.13, "shift_against_O_pm_per_percent_of_strain": -1.27}, "Hf": {"coordination": 6.7, "bond_A": 2.107, "bader_charge_e": 2.72, "mean_born_charge_e": 5.22, "shift_against_O_pm_per_MV_per_cm": 0.78, "shift_against_O_pm_per_percent_of_strain": -0.69}, "Zr": {"coordination": 6.7, "bond_A": 2.118, "bader_charge_e": 2.68, "mean_born_charge_e": 5.31, "shift_against_O_pm_per_MV_per_cm": 0.79, "shift_against_O_pm_per_percent_of_strain": -0.64}, "O": {"coordination": 3.4, "bond_A": 2.115, "bader_charge_e": -1.36, "mean_born_charge_e": -2.63}}, "mean_stress_in_the_plane_GPa": -15.0, "anions'_mean_polar_shift_A": 0.29, "vacancies'_and_guest_anions'_sites": [{"what": "anion vacancy", "bonded_sites": ["Hf", "Y", "Zr"], "nearest_dopant_A": 2.0}], "effective_polar_frequency_per_cm": 325, "ions'_part_of_the_permittivity_33": {"linear": 19.6, "between fields of ±1 MV/cm": 19.6}, "with_the_ions_clamped": {"e33_C_per_m2": 0.66, "C33_GPa": 458}, "ions'_part_of_e33_C_per_m2": {"linear": -1.29, "between strains of ±0.5%": -1.3}}}, "tetragonal (P4₂/nmc)": {"orientation": "It has its fourfold axis along the film's normal.", "mean_static_permittivity": {"r²SCAN+rVV10": 37.8, "r²SCAN": 44.4, "PBEsol": 40.1, "LDA": 33.4}, "static_permittivity_normal_to_the_film": {"r²SCAN+rVV10": 19.3, "r²SCAN": 19.4, "PBEsol": 20.7, "LDA": 20.9}, "static_permittivity's_principal_values": {"r²SCAN+rVV10": [19.3, 42.5, 51.8], "r²SCAN": [19.4, 48.9, 64.8], "PBEsol": [20.7, 44.9, 54.8], "LDA": [20.9, 36.8, 42.5]}, "mean_optical_permittivity": {"r²SCAN+rVV10": 4.88, "r²SCAN": 4.85, "PBEsol": 5.32, "LDA": 5.34}, "gap_eV": {"r²SCAN+rVV10": 4.54, "r²SCAN": 4.56, "PBEsol": 4.02, "LDA": 3.99, "HSE06": 5.67}, "lattice_constants_A": {"r²SCAN+rVV10": [5.104, 4.903, 5.22], "r²SCAN": [5.12, 4.915, 5.244], "PBEsol": [5.096, 4.898, 5.205], "LDA": [5.051, 4.862, 5.142]}, "share_of_Hf_and_Zr_with_eight_bonds_of_those_that_vacancies_allow": {"r²SCAN+rVV10": 0.99, "r²SCAN": 0.99, "PBEsol": 0.99, "LDA": 0.99}, "what_explains_them_in_r²SCAN+rVV10": {"angles_deg": [89.9, 90.2, 90.0], "volume_per_cation_site_A3": 32.66, "density_g_per_cm3": 8.312, "by_element": {"Y": {"coordination": 7.6, "bond_A": 2.288, "bader_charge_e": 2.25, "mean_born_charge_e": 3.98, "shift_against_O_pm_per_MV_per_cm": 0.43}, "Hf": {"coordination": 6.6, "bond_A": 2.123, "bader_charge_e": 2.73, "mean_born_charge_e": 5.29, "shift_against_O_pm_per_MV_per_cm": 0.55}, "Zr": {"coordination": 6.8, "bond_A": 2.143, "bader_charge_e": 2.69, "mean_born_charge_e": 5.4, "shift_against_O_pm_per_MV_per_cm": 0.52}, "O": {"coordination": 3.4, "bond_A": 2.14, "bader_charge_e": -1.36, "mean_born_charge_e": -2.67}}, "mean_stress_in_the_plane_GPa": -9.3, "anions'_mean_tetragonal_shift_along_a_b_c_A": [0.01, 0.03, 0.23], "vacancies'_and_guest_anions'_sites": [{"what": "anion vacancy", "bonded_sites": ["Hf", "Hf", "Zr", "Zr"], "nearest_dopant_A": 4.1}], "effective_polar_frequency_per_cm": 230, "ions'_part_of_the_permittivity_33": {"linear": 14.6, "between fields of ±1 MV/cm": 14.6}}}, "monoclinic (P2₁/c)": {"orientation": "It has its long axis (when stress-free) along the film's normal and its twofold axis in the film's plane.", "mean_static_permittivity": {"r²SCAN+rVV10": 17.1, "r²SCAN": 17.5, "PBEsol": 17.9, "LDA": 17.1}, "static_permittivity_normal_to_the_film": {"r²SCAN+rVV10": 15.1, "r²SCAN": 15.4, "PBEsol": 15.7, "LDA": 15.0}, "static_permittivity's_principal_values": {"r²SCAN+rVV10": [14.9, 17.8, 18.7], "r²SCAN": [15.1, 18.2, 19.1], "PBEsol": [15.5, 18.6, 19.7], "LDA": [14.9, 17.7, 18.8]}, "mean_optical_permittivity": {"r²SCAN+rVV10": 4.69, "r²SCAN": 4.65, "PBEsol": 5.08, "LDA": 5.1}, "gap_eV": {"r²SCAN+rVV10": 4.1, "r²SCAN": 4.15, "PBEsol": 3.64, "LDA": 3.59, "HSE06": 5.23}, "lattice_constants_A": {"r²SCAN+rVV10": [5.104, 4.903, 5.43], "r²SCAN": [5.12, 4.915, 5.464], "PBEsol": [5.096, 4.898, 5.436], "LDA": [5.051, 4.862, 5.382]}, "what_explains_them_in_r²SCAN+rVV10": {"angles_deg": [97.5, 90.1, 90.0], "volume_per_cation_site_A3": 33.68, "density_g_per_cm3": 8.06, "by_element": {"Y": {"coordination": 6.7, "bond_A": 2.234, "bader_charge_e": 2.23, "mean_born_charge_e": 3.93, "shift_against_O_pm_per_MV_per_cm": 0.42}, "Hf": {"coordination": 6.5, "bond_A": 2.096, "bader_charge_e": 2.7, "mean_born_charge_e": 5.15, "shift_against_O_pm_per_MV_per_cm": 0.41}, "Zr": {"coordination": 6.5, "bond_A": 2.109, "bader_charge_e": 2.67, "mean_born_charge_e": 5.24, "shift_against_O_pm_per_MV_per_cm": 0.43}, "O": {"coordination": 3.3, "bond_A": 2.108, "bader_charge_e": -1.35, "mean_born_charge_e": -2.6}}, "mean_stress_in_the_plane_GPa": -14.5, "vacancies'_and_guest_anions'_sites": [{"what": "anion vacancy", "bonded_sites": ["Hf", "Hf", "Zr"], "nearest_dopant_A": 3.4}], "effective_polar_frequency_per_cm": 369, "ions'_part_of_the_permittivity_33": {"linear": 10.6, "between fields of ±1 MV/cm": 10.6}}}}, "changes": {"from": "Hf0.5Zr0.5O2 with Y on 6.25% of the cation sites and compensating vacancies on 1.56% of the O sites, as a (001) film at 0% biaxial strain", "the polar phase's static permittivity normal to the film": {"r²SCAN+rVV10": -0.1, "r²SCAN": -0.6, "PBEsol": -0.2, "LDA": 0.7, "methods_agree_on_the_sign": "no"}, "the polar phase's e33, in C/m²": {"r²SCAN+rVV10": 0.79, "r²SCAN": 0.87, "PBEsol": 0.81, "LDA": 0.72, "methods_agree_on_the_sign": "yes"}, "the polar phase's d33 with its plane clamped, in pm/V": {"r²SCAN+rVV10": 2.22, "r²SCAN": 2.34, "PBEsol": 2.33, "LDA": 2.13, "methods_agree_on_the_sign": "yes"}, "the monoclinic phase's static permittivity normal to the film, with its long axis (when stress-free) along the film's normal and its twofold axis in the film's plane": {"r²SCAN+rVV10": -0.4, "r²SCAN": -0.6, "PBEsol": -0.5, "LDA": -0.3, "methods_agree_on_the_sign": "yes"}}, "r²SCAN+rVV10_structure_of_the_polar_phase": {"cell_A": [[10.209, 0.0, 0.0], [0.0, 9.807, 0.0], [0.008, 0.074, 10.398]], "fractional_positions": {"Y": "0.9871 0.9950 0.9954; 0.7627 0.4905 0.7406", "Hf": "0.9834 0.9884 0.5017; 0.0196 0.7605 0.2506; 0.9850 0.4874 0.4968; 0.0155 0.2604 0.7498; 0.7341 0.7595 0.4966; 0.7342 0.2566 0.4991; 0.4986 0.7641 0.7405; 0.5149 0.7603 0.2485; 0.4861 0.4885 0.0036; 0.4860 0.4865 0.5033; 0.5181 0.2574 0.7529; 0.2666 0.9899 0.2479; 0.2336 0.7591 0.0005; 0.2313 0.7587 0.4974; 0.2327 0.2630 0.0042", "Zr": "0.0177 0.7570 0.7499; 0.9841 0.4895 0.9999; 0.0188 0.2599 0.2507; 0.7637 0.9852 0.7462; 0.7690 0.9922 0.2545; 0.7394 0.7667 0.0170; 0.7676 0.4902 0.2525; 0.7349 0.2603 0.0034; 0.4842 0.9912 0.9958; 0.4832 0.9926 0.4968; 0.5165 0.2598 0.2511; 0.2595 0.9928 0.7495; 0.2696 0.4873 0.7514; 0.2688 0.4911 0.2521; 0.2334 0.2587 0.5007", "O": "0.8609 0.8445 0.8722; 0.8779 0.8440 0.6235; 0.8736 0.8493 0.3777; 0.8782 0.8489 0.1341; 0.9312 0.5918 0.8216; 0.8183 0.5848 0.5466; 0.9407 0.5838 0.3100; 0.8099 0.5839 0.0593; 0.8753 0.3415 0.8769; 0.8811 0.3482 0.6219; 0.8704 0.3504 0.3760; 0.8810 0.3556 0.1275; 0.9337 0.0813 0.7940; 0.8103 0.0789 0.5597; 0.9378 0.0869 0.3220; 0.8105 0.0915 0.0785; 0.6182 0.8602 0.8703; 0.6252 0.8908 0.6230; 0.6185 0.8937 0.3752; 0.6287 0.9024 0.1268; 0.5818 0.6463 0.5934; 0.6869 0.6657 0.3147; 0.5680 0.6608 0.0703; 0.6185 0.3940 0.8781; 0.6261 0.3836 0.6204; 0.6214 0.3983 0.3767; 0.6301 0.3974 0.1277; 0.6794 0.1490 0.8283; 0.5661 0.1553 0.5736; 0.6837 0.1620 0.3223; 0.5603 0.1634 0.0677; 0.3645 0.8524 0.8718; 0.3752 0.8532 0.6191; 0.3683 0.8507 0.3714; 0.3831 0.8520 0.1214; 0.4531 0.5872 0.8221; 0.3247 0.5924 0.5728; 0.4389 0.5894 0.3245; 0.3186 0.5886 0.0684; 0.3720 0.3507 0.8762; 0.3817 0.3499 0.6267; 0.3729 0.3529 0.3781; 0.3799 0.3521 0.1266; 0.4353 0.0815 0.8119; 0.3134 0.0868 0.5664; 0.4365 0.0854 0.3154; 0.3152 0.0855 0.0640; 0.1218 0.8885 0.8690; 0.1292 0.8955 0.6213; 0.1204 0.8987 0.3752; 0.1369 0.8912 0.1287; 0.1907 0.6572 0.8185; 0.0687 0.6575 0.5672; 0.1872 0.6621 0.3201; 0.0632 0.6644 0.0662; 0.1219 0.3972 0.8759; 0.1315 0.3973 0.6272; 0.1225 0.3977 0.3759; 0.1331 0.4046 0.1267; 0.1810 0.1601 0.8262; 0.0644 0.1617 0.5673; 0.1896 0.1625 0.3178; 0.0699 0.1723 0.0765"}}, "notes_on_the_results": {"doubts": ["The methods disagree widely on the polar phase's e33, in C/m²: from -0.79 to -0.38."]}, "run_times": ["one phase's search with PET-MAD, and its r²SCAN+rVV10 relaxations in our DFT code, 3 runs (95 atoms): 742 to 1,183 s each on 4 vCPUs (AMD EPYC).", "one phase's search with PET-MAD, and its r²SCAN+rVV10 relaxations in our DFT code, 3 runs (95 atoms): 990 to 1,375 s each on 8 vCPUs (AMD EPYC).", "one phase's r²SCAN+rVV10 relaxations in our DFT code as a clamped film, with starts and steps from PET-MAD, 3 runs (95 atoms): 128 to 625 s each on 8 vCPUs (AMD EPYC, Intel Xeon).", "r²SCAN+rVV10 relaxations and responses to fields and strains, for 3 phases, in our DFT code (95 atoms): 2,861 s on 16 vCPUs (AMD EPYC).", "the phases relaxed again in r²SCAN, in our DFT code, with steps from PET-MAD (95 atoms): 208 s on 8 vCPUs (AMD EPYC).", "r²SCAN relaxations and responses to fields and strains, for 3 phases, in our DFT code (95 atoms): 2,847 s on 16 vCPUs (AMD EPYC 9755).", "the phases relaxed again in PBEsol, in our DFT code, with steps from PET-MAD (95 atoms): 169 s on 8 vCPUs (AMD EPYC).", "PBEsol relaxations and responses to fields and strains, for 3 phases, in our DFT code (95 atoms): 1,039 s on 16 vCPUs (AMD EPYC 9R45).", "the phases relaxed again in LDA, in our DFT code, with steps from PET-MAD (95 atoms): 141 s on 8 vCPUs (AMD EPYC).", "LDA relaxations and responses to fields and strains, for 3 phases, in our DFT code (95 atoms): 1,365 s on 16 vCPUs (Intel Xeon 6975P-C).", "HSE06 single points in our DFT code, with a search for lower electronic states (95 atoms): 1,188 s on 16 vCPUs (Intel Xeon 6975P-C)."]}